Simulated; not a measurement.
{"formula": "Rb2TeI6", "space_group": "Fm-3m", "property": "a U for most anions' p and metals' d shells, and the gap", "method": {"name": "ACBN0, starting from the crystal as relaxed in r²SCAN+rVV10", "program": "Octopus 16.4; Quantum ESPRESSO 7.5", "run_in": "PBEsol+U by ACBN0", "as_run": ["Octopus calculated a U, less its J, for each shell below, from its own orbitals and occupations by ACBN0, self-consistently in PBEsol, without spin or spin–orbit coupling and with no atom moved."], "by_quantity": ["band gap: PBEsol with ACBN0's U's"], "in_general": "ACBN0 gives most anions' p shells and most metals' filled or filling d shells a U, from their Hartree–Fock energy, self-consistently in PBEsol without spin–orbit coupling. Its orbitals aren't orthogonalised, which can change gaps by 1 eV. A magnet starts from its ground state's order, and its orbitals' states aren't searched. On 67 crystals, four magnetic, our tests missed measured gaps by 0.5 eV on average, and by up to 2.4. Octopus calculates the U's and the bands, and Quantum ESPRESSO checks the gap with the same U's. Our own scripts read the gaps from them."}, "notes": ["Octopus calculated a U, less its J, for each shell below, from its own orbitals and occupations by ACBN0, self-consistently in PBEsol, without spin or spin–orbit coupling and with no atom moved.", "The band edges were sought on the k-mesh, and at the ground state's own edges and nearest valleys."], "values": {"band_gap_by_ACBN0_in_eV": 1.71, "mean_U_of_the_most_electronegative_anion's_p_shell_by_ACBN0_in_eV": 4.6}, "structure": {"cell": {"a": 11.579}, "sites": [["Rb", "8c", 0.25, 0.25, 0.25], ["Te", "4a", 0, 0, 0], ["I", "24e", 0.2535, 0, 0]], "relaxed_in": "r²SCAN+rVV10", "starting_structure": "a calculated one from the Materials Cloud three-dimensional crystals database, as copied in the data set Massive Atomic Diversity"}, "notes_on_the_results": {"notes": ["Hubbard U: I 5p 4.63 and Te 5p 0.82 eV. No other shell gets one. A state counts towards a U by its share on that shell, so the U is smaller, often by half, where the shell's band mixes with another.", "Band gap: those U's give 1.71 eV (Quantum ESPRESSO, which checks it, gives 1.73 eV). It is indirect, and the least direct one is 2.17 eV. In plain PBEsol, on the same structure, the gap is 1.05 eV."]}, "run_times": {"this_calculation": ["Octopus, PBEsol ACBN0 self-consistent DFT+U ground state with a second run without U (9 atoms, 2×2×2 k-mesh, 48×48×48 real-space grid): 11 min on 16 vCPUs (AMD EPYC)."]}}